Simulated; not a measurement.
{"formula": "CrNiRhPt", "space_group": "Pmmm", "property": "electric field gradients and quadrupole couplings", "method": {"name": "r²SCAN", "program": "our DFT code", "known_error": "These runs use our DFT code's usual PAW data, as the ground state did."}, "notes": ["The gradients are for atoms at rest. Vzz is the tensor's principal value of largest size. A coupling is the size of eQVzz/h, for the isotope's tabulated quadrupole moment Q (Stone, IAEA, INDC(NDS)-0833, 2021).", "Spin–orbit coupling is left out, which can move the gradients at and beside Pt. In our tests it moved some heavy elements' by next to nothing, and Bi's in Bi₂Se₃ by over half.", "We haven't compared a gradient at Pt with measurement, so the known error doesn't cover it.", "The gradients are those of the magnetic state, whose order, uneven filling of the orbitals or slight distortion can give a site a gradient or an asymmetry that the structure's symmetry forbids. Where it makes a site's atoms differ, the largest is given. An NQR line leaves out the hyperfine field of that order, which would split it.", "The remaining notes are on the crystal's structure and ground state.", "r²SCAN puts the magnetic metals Cr, Fe and Co too low in energy beside many of their compounds, so one that has been made can seem unstable, most of all where that element is among its competing phases.", "r²SCAN can give a metal moments that are too large, or that the real one lacks, and can choose the wrong order."], "caution": "Some of these results are doubtful; see the notes after them.", "structure": {"cell": {"a": 3.627, "b": 3.794, "c": 3.855}, "sites": [["Cr", "1a", 0, 0, 0], ["Ni", "1g", 0, 0.5, 0.5], ["Rh", "1f", 0.5, 0.5, 0], ["Pt", "1d", 0.5, 0, 0.5]], "relaxed_in": "r²SCAN", "starting_structure": "a calculated one from the Alexandria database"}, "values": {"sites": {"Cr": {"Vzz_1e21_V_per_m2": -0.91, "asymmetry": 0.46, "isotope": "53Cr", "quadrupole_coupling_size_MHz": 3.3, "highest_NQR_line_MHz": 1.71}, "Ni": {"Vzz_1e21_V_per_m2": -1.54, "asymmetry": 0.1, "isotope": "61Ni", "quadrupole_coupling_size_MHz": 6.01, "highest_NQR_line_MHz": 3.01}, "Rh": {"Vzz_1e21_V_per_m2": 3.16, "asymmetry": 0.92}, "Pt": {"Vzz_1e21_V_per_m2": 9.67, "asymmetry": 0.33, "Vzz_axis": "along a"}}}, "ground_state": {"method": "r²SCAN", "program": "our DFT code", "energy_above_hull_meV_per_atom": 41, "magnetic_order": "ferrimagnetic"}, "notes_on_the_results": {"notes": ["By Löwdin's projections in our DFT code, Pt's d orbitals hold 8.94 electrons, and dxy + dx²−y² − (dxz + dyz)/2 − dz² is −0.05, with z along the axis of Vzz. These counts move charge from anions to cations, so they compare only between sites with like neighbours, and to about 0.03 electron. A positive imbalance makes Vzz more positive, but uneven p orbitals, which aren't counted, often outweigh it.", "The gradient at Pt is what is left of large parts that cancel.", "The gradient at Ni is less sure than the known error says. In our repeats of gradients over 0.3 × 10²¹ V/m² that passed our other checks, our DFT code's and VASP's sizes differed by over a quarter at 17 of 48 sites of Ni, against 4% of the sites of most other elements.", "At Cr, Ni and Rh, a coarser mesh of k-points may change the gradient by up to a quarter, or by 0.04 × 10²¹ V/m² where it is small.", "Where the asymmetry is near 1, Vzz's sign and axis say little."]}, "run_times": {"this_property": ["Our DFT code, r²SCAN single point with electric field gradients (4 atoms, 18,480 k-points, spin-polarised): 1.8 min on 16 vCPUs (Intel Xeon).", "Our DFT code, r²SCAN single point with electric field gradients on a coarser k-mesh as a check (4 atoms, 7,200 k-points, spin-polarised): 63 s on 16 vCPUs (Intel Xeon).", "Our DFT code, r²SCAN single point (4 atoms, 3,744 k-points, spin-polarised): 59 s on 16 vCPUs (AMD EPYC).", "Together these used 61 vCPU-minutes."]}}